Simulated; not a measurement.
{"material": "amorphous Si₅₃Ca₄₇ oxide", "family": "silicate glasses and oxynitrides", "design": {"base": "Si", "second": "Ca", "second_percent": 47, "third": null, "third_percent": 0, "fourth": null, "fourth_percent": 0, "nitrogen": 0}, "nominal_atomic_percent": {"Ca": 18.58, "O": 60.47, "Si": 20.95}, "method": "The learned potential PET-MAD-S 1.6 cooled 6 melts of about 100 atoms (starting temperature 3500 to 4000 K) at 78 to 88 K/ps, with its pressure corrected to DFT's, to 45% of their starting temperature, and then to 300 K in a few ps. r²SCAN+rVV10 then relaxed each glass's atoms and volume at 0 K. Springs kept the hot anions from pairing. So fast a quench leaves more disorder than a real glass has, and the composition may really crystallise or unmix. VASP then calculated the cells in r²SCAN+rVV10 at one k-point, without spin. A cell counts as relaxed if no force is over 0.15 eV/Å. A learned potential proposes how the ions follow a strain or a field, and directions in which it slides are pinned. That can leave one cell's modulus a fifth too high. The moduli are Voigt's averages, an upper bound. Neighbours are counted within 1.32 times the cation's usual distance to its three nearest anions, and their means are over the cations. The mean bond length averages each kind of bond's median. The formation energy is from the elements' crystals and molecules, whose runs had their own cutoff and k-meshes, with no correction. The electrons' responses are plain r²SCAN's. The spectrum is of independent electrons on a finer mesh, with the empty bands raised by HSE06's shift. Tauc's line is fitted where α is 30,000 to 200,000 per cm, and no gap is given where it ends well below the cells' lowest transitions. The index is at 633 nm, from ε∞ in a finite field, with that spectrum's dispersion.", "check_against_measurements": {"summary": "Against measurements on dense films and bulk glasses of oxides and oxynitrides, this method's mean error, and its root-mean-square error in a change, were: density 1% low and 5% (45 cases); Young's modulus 18% low and 21% (29 cases); index 1% high and 3% (34 cases); dielectric constant κ 3% low and 37% (76 cases); Tauc gap 13% low and 23% (31 cases, and 1 with no value). Over amorphous materials of all sorts, they were 1% high and 2% for 50 bond lengths, and 1% high and 13% for 53 coordination numbers. No formation energy or thermal conductivity was compared.", "properties": {"density": {"bar": "met", "least_change_taken_as_resolved": "12%"}, "Young's modulus": {"bar": "missed, with an error in a change of 21% (23% among films), against a bar of 11% and 64% for predicting no change", "least_change_taken_as_resolved": "26%"}, "refractive index": {"bar": "missed, with an error in a change of 4.1% among films, against a bar of 3.5% and 19% for predicting no change", "least_change_taken_as_resolved": "7%"}, "dielectric constant κ": {"bar": "missed, with an error in a change of 37% (45% among films), against a bar of 15% and 90% for predicting no change", "least_change_taken_as_resolved": "57%"}, "Tauc gap": {"bar": "missed, with an error in a change of 23%, against a bar of 9% and 39% for predicting no change", "least_change_taken_as_resolved": "26%"}, "mean bond length": {"bar": "missed, with an error in a change of 2.7% among films, against a bar of 2% and 22% for predicting no change", "least_change_taken_as_resolved": "4%"}, "mean coordination number": {"bar": "missed, with an error in a change of 13% (15% among films), against a bar of 10% and 69% for predicting no change", "least_change_taken_as_resolved": "17%"}}}, "density_g_per_cm3": {"mean": 2.794, "standard_error": 0.032, "cells": 6}, "youngs_modulus_gpa": {"mean": 70.936, "standard_error": 4.735, "cells": 5}, "refractive_index": {"mean": 1.632, "standard_error": 0.01, "cells": 4}, "static_dielectric_constant": {"mean": 8.787, "standard_error": 0.489, "cells": 4}, "tauc_gap_ev": {"mean": 6.402, "standard_error": 0.065, "cells": 4}, "mean_coordination": {"mean": 5.025, "standard_error": 0.062, "cells": 6}, "mean_bond_length_angstrom": {"mean": 2.064, "standard_error": 0.007, "cells": 6}, "formation_energy_ev_per_atom": {"mean": -3.197, "standard_error": 0.005, "cells": 6}, "reuss_lower_bound_on_youngs_modulus_gpa": 63.866, "neighbours": {"Ca": {"O": {"number": 6.161, "median_distance_angstrom": 2.382}}, "O": {"Ca": {"number": 1.896, "median_distance_angstrom": 2.382}, "Si": {"number": 1.39, "median_distance_angstrom": 1.63}}, "Si": {"O": {"number": 4.016, "median_distance_angstrom": 1.63}}}, "spectrum": {"note": "Near and below the gap it includes the defect states that so fast a quench leaves.", "photon_energy_ev": [5.4, 5.9, 6.4, 6.9, 7.4, 7.9, 8.4, 8.9, 9.4], "epsilon_2": [0.001, 0.006, 0.033, 0.103, 0.281, 0.576, 1.036, 1.641, 2.302]}, "notes_on_the_results": {"remarks": ["Cell 4 gave no elastic constants. They came out unstable, which this method's noise can cause.", "HSE06's highest filled and lowest empty levels at Γ, which may be a defect's, lie 5.72, 5.91, 5.33, 5.59 eV apart in the cells. It puts the six levels on each side of the gap 1.19 eV further apart, on average, than r²SCAN does.", "Tauc's line is fitted to the cells' mean r²SCAN spectrum of independent electrons, raised by that much, where α is 30,000 to 200,000 cm⁻¹. α first reaches 10,000 cm⁻¹ at 6.60 eV and 100,000 cm⁻¹ at 7.80 eV.", "The cells' own indices are 1.621, 1.661, 1.624, 1.621, and those cells' mean density is 2.795 g/cm³."]}, "run_times": ["melt and quench on the learned potential PET-MAD-S 1.6 (with VASP's single points, to correct its pressure), 6 runs (99 to 101 atoms): 5,207 to 7,262 s each on 4 vCPUs (AMD EPYC).", "r²SCAN+rVV10 relaxation in VASP, 6 runs (99 to 101 atoms): 262 to 1,093 s each on 16 vCPUs (AMD EPYC).", "r²SCAN response to a field in VASP, 4 runs (99 to 101 atoms): 1,395 to 2,798 s each on 16 vCPUs (AMD EPYC).", "r²SCAN+rVV10 force constants in VASP, 4 runs (99 to 101 atoms): 494 to 782 s each on 16 vCPUs (AMD EPYC, Intel Xeon).", "r²SCAN+rVV10 elastic constants in VASP, 5 runs (99 to 101 atoms): 779 to 1,155 s each on 16 vCPUs (AMD EPYC).", "HSE06 levels in VASP, 4 runs (99 to 101 atoms): 169 to 306 s each on 16 vCPUs (AMD EPYC).", "r²SCAN optical spectrum in VASP, 4 runs (99 to 101 atoms): 481 to 893 s each on 16 vCPUs (AMD EPYC, Intel Xeon).", "r²SCAN+rVV10 elastic constants in VASP, with no result: 1,028 s on 16 vCPUs (AMD EPYC)."]}